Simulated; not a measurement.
{"formula": "KNa2POS3", "space_group": "Cm", "property": "spin–orbit splittings at the band edges", "method": {"name": "r²SCAN with spin–orbit coupling", "program": "dft", "known_error": "In our tests on 11 semiconductors with no atom heavier than tellurium, r²SCAN's split-off energies were typically 5% under the measured ones (in Carrier and Wei, arXiv:cond-mat/0403409), while its gaps are usually too narrow, and its spin splittings have had only one test against measurement (Sakano et al., arXiv:1205.3005)."}, "notes": ["The bands, and so the gap, were made self-consistent with spin–orbit coupling, with no atom moved.", "Coordinates of k are in the reciprocal axes of the conventional cell.", "The remaining notes are on the crystal's structure and ground state.", "The gap in r²SCAN is typically 20 to 30% too narrow, by our tests."], "values": {"r²SCAN_gap_without_the_coupling_eV": 3.63, "r²SCAN_gap_with_the_coupling_eV": 3.63, "valence_top_at": "zone-boundary point k = (1, 0, −0.5)", "conduction_bottom_at": "zone-boundary point k = (1, 0, −0.5)", "valence_spin_splitting_meV": 0, "valence_spin_splitting_coefficient_α_eV_Å": "under 0.05", "conduction_spin_splitting_meV": 0, "conduction_spin_splitting_coefficient_α_eV_Å": "under 0.05"}, "structure": {"cell": {"a": 7.748, "b": 9.557, "c": 5.748, "beta": 124.32}, "sites": [["K", "2a", 0, 0, 0], ["Na", "4b", 0.0228, 0.2825, 0.4739], ["P", "2a", 0.4754, 0, 0.012], ["O", "2a", 0.4546, 0, 0.2615], ["S", "2a", 0.1872, 0, 0.6372], ["S", "4b", 0.1339, 0.3234, 0.028]], "relaxed_in": "r²SCAN", "starting_structure": "a calculated one from the Open Quantum Materials Database"}, "ground_state": {"method": "r²SCAN", "program": "dft", "energy_above_hull_meV_per_atom": 26, "magnetic_order": "none"}, "notes_on_the_results": {"notes": ["Without the coupling, neither edge is a threefold level that lies clear of the other bands, so no split-off energy is given.", "Spins at the valence edge: the band's two branches lie within 1 meV of each other. Near the zone-boundary point k = (1, 0, −0.5) they have no splitting that is linear in k, or one with a coefficient under 0.05 eV Å. The fit gives about 0.018, which is too small to be resolved here.", "Spins at the conduction edge: the band's two branches lie within 1 meV of each other. Near the zone-boundary point k = (1, 0, −0.5) they have no splitting that is linear in k, or one with a coefficient under 0.05 eV Å. The fit gives about 0.016, which is too small to be resolved here."]}, "run_times": {"this_property": ["r²SCAN+SOC single point with band energies (8 atoms, 60 k-points, with a search for the band edges over many further k-points): 51 s on 16 vCPUs (Intel Xeon)."]}}